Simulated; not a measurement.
{"formula": "Sr3GaO", "space_group": "Pm-3m", "property": "electron–phonon coupling and superconductivity", "method": {"name": "An attempt at harmonic phonons and their coupling to the electrons by linear response in r²SCAN, without spin–orbit coupling", "program": "dft", "known_error": "In our tests, several metals that have been made had an imaginary phonon in PBEsol, and of the 48 that didn't, three had one in r²SCAN."}, "notes": ["The run wasn't on the structure given, but on the one to which it relaxes again in r²SCAN without dispersion forces or moments.", "The remaining notes are on the crystal's structure and ground state.", "r²SCAN+rVV10 can give a metal moments that are too large, or that the real one lacks, and can choose the wrong order."], "caution": "The crystal's structure or ground state is in some doubt; see the notes after the results.", "values": {"electron_phonon_coupling_lambda": null, "superconducting_temperature_K": null}, "structure": {"cell": {"a": 5.099}, "sites": [["Sr", "3c", 0, 0.5, 0.5], ["Ga", "1a", 0, 0, 0], ["O", "1b", 0.5, 0.5, 0.5]], "relaxed_in": "r²SCAN+rVV10", "starting_structure": "a calculated one from the Alexandria database"}, "ground_state": {"method": "r²SCAN+rVV10", "program": "dft", "energy_above_hull_meV_per_atom": 21, "magnetic_order": "antiferromagnetic"}, "notes_on_the_results": {"notes": ["No value is given. The ground state has moments, which a run in PBEsol didn't keep, and this calculation is of the crystal without them.", "In r²SCAN it has an imaginary harmonic phonon, of 4.4i meV at q = (0.5, 0.5, 0.5) in the reciprocal axes of the cell that is given. The crystal may distort, or be held by its atoms' own motion, or the functional may be wrong. A mode this small can also come from too few k-points. Over the three modes of that frequency, Sr has 100% of the atoms' mean square displacement. Of the mean square motion between Sr and its nearest neighbours (O), nearly all is across the bonds. There were 2 runs, in which the phonons' mesh, the k-points and the Fermi surface's mesh stood for supercells of the following widths. At 15, 31 and 82 Å, some phonons came out imaginary between the calculated wavevectors. At 18, 35 and 106 Å, a calculated phonon was imaginary, at 4.4i meV.", "The remaining notes are on the crystal's structure and ground state.", "In its magnetic order, a distortion strains the crystal by up to 1.4% and shifts atoms by up to 0.01 Å, which is averaged out in the structure that is given."]}, "run_times": {"this_property": ["r²SCAN single point, 2 runs (5 atoms): 5 s (5×5×5 k-mesh) and 10 s (686 k-points) on 4 vCPUs (Intel Xeon).", "r²SCAN relaxation (5 atoms, 250 k-points, 4 steps): 7 s on 4 vCPUs (Intel Xeon).", "r²SCAN DFPT electron–phonon coupling with its ground state, Boltzmann resistivity and Eliashberg equations, completed despite an imaginary phonon (5 atoms, 6×6×6 k-mesh, 3×3×3 q-mesh, 16×16×16 fine k- and q-mesh): 3.3 min on 16 vCPUs (AMD EPYC).", "r²SCAN DFPT electron–phonon coupling with its ground state, Boltzmann resistivity and Eliashberg equations, stopped early after an imaginary phonon (5 atoms, 256 k-points, 32-point q-mesh): 52 s on 16 vCPUs (AMD EPYC).", "Together these used 69 vCPU-minutes."]}}